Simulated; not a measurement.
{"material": "amorphous B₆₈Al₃₂ oxynitride with 38% N", "family": "silicate glasses and oxynitrides", "design": {"base": "B", "second": "Al", "second_percent": 32, "third": null, "third_percent": 0, "fourth": null, "fourth_percent": 0, "nitrogen": 38}, "nominal_atomic_percent": {"Al": 14.16, "B": 30.08, "N": 21.19, "O": 34.57}, "method": "The learned potential PET-MAD-S 1.6 cooled 6 melts of about 100 atoms (starting temperature 3300 to 3700 K) at 90 to 100 K/ps, with its pressure corrected to DFT's, to 45% of their starting temperature, and then to 300 K in a few ps. r²SCAN+rVV10 then relaxed each glass's atoms and volume at 0 K. Springs kept the hot anions from pairing. So fast a quench leaves more disorder than a real glass has, and the composition may really crystallise or unmix. VASP then calculated the cells in r²SCAN+rVV10 at one k-point, without spin. A cell counts as relaxed if no force is over 0.15 eV/Å. A learned potential proposes how the ions follow a strain or a field, and directions in which it slides are pinned. That can leave one cell's modulus a fifth too high. The moduli are Voigt's averages, an upper bound. Neighbours are counted within 1.32 times the cation's usual distance to its three nearest anions, and their means are over the cations. The mean bond length averages each kind of bond's median. The formation energy is from the elements' crystals and molecules, whose runs had their own cutoff and k-meshes, with no correction. The electrons' responses are plain r²SCAN's. The spectrum is of independent electrons on a finer mesh, with the empty bands raised by HSE06's shift. Tauc's line is fitted where α is 30,000 to 200,000 per cm, and no gap is given where it ends well below the cells' lowest transitions. The index is at 633 nm, from ε∞ in a finite field, with that spectrum's dispersion.", "check_against_measurements": {"summary": "Against measurements on dense films and bulk glasses of oxides and oxynitrides, this method's mean error, and its root-mean-square error in a change, were: density 1% low and 5% (45 cases); Young's modulus 18% low and 21% (29 cases); index 1% high and 3% (34 cases); dielectric constant κ 3% low and 37% (76 cases); Tauc gap 13% low and 23% (31 cases, and 1 with no value). Over amorphous materials of all sorts, they were 1% high and 2% for 50 bond lengths, and 1% high and 13% for 53 coordination numbers. No formation energy or thermal conductivity was compared.", "properties": {"density": {"bar": "met", "least_change_taken_as_resolved": "12%"}, "Young's modulus": {"bar": "missed, with an error in a change of 21% (23% among films), against a bar of 11% and 64% for predicting no change", "least_change_taken_as_resolved": "26%"}, "refractive index": {"bar": "missed, with an error in a change of 4.1% among films, against a bar of 3.5% and 19% for predicting no change", "least_change_taken_as_resolved": "7%"}, "dielectric constant κ": {"bar": "missed, with an error in a change of 37% (45% among films), against a bar of 15% and 90% for predicting no change", "least_change_taken_as_resolved": "57%"}, "Tauc gap": {"bar": "missed, with an error in a change of 23%, against a bar of 9% and 39% for predicting no change", "least_change_taken_as_resolved": "26%"}, "mean bond length": {"bar": "missed, with an error in a change of 2.7% among films, against a bar of 2% and 22% for predicting no change", "least_change_taken_as_resolved": "4%"}, "mean coordination number": {"bar": "missed, with an error in a change of 13% (15% among films), against a bar of 10% and 69% for predicting no change", "least_change_taken_as_resolved": "17%"}}}, "density_g_per_cm3": {"mean": 2.454, "standard_error": 0.028, "cells": 6}, "youngs_modulus_gpa": {"mean": 106.857, "standard_error": 6.54, "cells": 5}, "refractive_index": {"mean": 1.722, "standard_error": 0.01, "cells": 4}, "static_dielectric_constant": {"mean": 6.116, "standard_error": 0.09, "cells": 4}, "tauc_gap_ev": {"mean": 4.914, "standard_error": 0.249, "cells": 4}, "mean_coordination": {"mean": 3.464, "standard_error": 0.008, "cells": 6}, "mean_bond_length_angstrom": {"mean": 1.587, "standard_error": 0.003, "cells": 6}, "formation_energy_ev_per_atom": {"mean": -2.04, "standard_error": 0.008, "cells": 6}, "reuss_lower_bound_on_youngs_modulus_gpa": 92.734, "neighbours": {"Al": {"N": {"number": 1.447, "median_distance_angstrom": 1.874}, "O": {"number": 2.918, "median_distance_angstrom": 1.82}}, "B": {"N": {"number": 1.561, "median_distance_angstrom": 1.446}, "O": {"number": 1.478, "median_distance_angstrom": 1.388}}, "N": {"Al": {"number": 0.969, "median_distance_angstrom": 1.874}, "B": {"number": 2.213, "median_distance_angstrom": 1.446}}, "O": {"Al": {"number": 1.198, "median_distance_angstrom": 1.82}, "B": {"number": 1.285, "median_distance_angstrom": 1.388}}}, "spectrum": {"note": "Near and below the gap it includes the defect states that so fast a quench leaves.", "photon_energy_ev": [3.9, 4.4, 4.9, 5.4, 5.9, 6.4, 6.9, 7.4, 7.9], "epsilon_2": [0.0, 0.0, 0.001, 0.09, 0.288, 0.715, 1.055, 1.539, 1.801]}, "notes_on_the_results": {"remarks": ["Cell 5 gave no elastic constants. They came out unstable, which this method's noise can cause.", "HSE06's highest filled and lowest empty levels at Γ, which may be a defect's, lie 5.02, 5.12, 5.02, 5.14 eV apart in the cells. It puts the six levels on each side of the gap 0.93 eV further apart, on average, than r²SCAN does.", "Tauc's line is fitted to the cells' mean r²SCAN spectrum of independent electrons, raised by that much, where α is 30,000 to 200,000 cm⁻¹. α first reaches 10,000 cm⁻¹ at 5.35 eV and 100,000 cm⁻¹ at 6.35 eV.", "The cells' own indices are 1.729, 1.697, 1.743, 1.717, and those cells' mean density is 2.437 g/cm³."]}, "run_times": ["melt and quench on the learned potential PET-MAD-S 1.6 (with VASP's single points, to correct its pressure), 6 runs (95 to 104 atoms): 4,840 to 8,359 s each on 4 vCPUs (AMD EPYC).", "r²SCAN+rVV10 relaxation in VASP, 6 runs (95 to 104 atoms): 154 to 481 s each on 16 vCPUs (AMD EPYC, Intel Xeon).", "r²SCAN response to a field in VASP, 4 runs (95 to 104 atoms): 687 to 1,040 s each on 16 vCPUs (AMD EPYC).", "r²SCAN response to a field in VASP (again, by damped steps, as the Born charges had missed their sum rule) (104 atoms): 675 s on 16 vCPUs (Intel Xeon).", "r²SCAN+rVV10 force constants in VASP, 4 runs (95 to 104 atoms): 441 to 567 s each on 16 vCPUs (AMD EPYC).", "r²SCAN+rVV10 elastic constants in VASP, 5 runs (95 to 104 atoms): 520 to 950 s each on 16 vCPUs (AMD EPYC, Intel Xeon).", "HSE06 levels in VASP, 4 runs (95 to 104 atoms): 85 to 105 s each on 16 vCPUs (AMD EPYC, Intel Xeon).", "r²SCAN optical spectrum in VASP, 4 runs (95 to 104 atoms): 218 to 407 s each on 16 vCPUs (AMD EPYC, Intel Xeon).", "r²SCAN+rVV10 elastic constants in VASP, with no result: 988 s on 16 vCPUs (AMD EPYC)."]}